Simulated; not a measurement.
{"formula": "Li5MoO5", "space_group": "C2/m", "property": "magnetic ordering temperature, exchange couplings and magnons", "method": {"name": "r²SCAN linear response, with a classical Monte Carlo", "program": "The DFT code and UppASD 6.0.2", "known_error": "On insulators it came within a fifth of the measured ordering temperature for 10 of 16 in our first test, but within a quarter for only 3 of 11 in a second, where it gave 0.5 to 5 times the measured one."}, "notes": ["The spins are turned slightly, with all the electrons free to relax, and the energy is mapped on E = −Σ J e·e over pairs of unit vectors, so a positive J favours parallel spins.", "The response is on a k-mesh of 140 points, with 232 empty bands and a smearing of 0.05 eV.", "The response leaves out the U with which the crystal was relaxed.", "The Curie–Weiss temperature is much rougher than an ordering temperature, and can have the wrong sign where couplings compete.", "A coupling's neighbours are the number of such pairs that an atom of its first site has, on average.", "With the same couplings, quantum spins S would have mean-field and Curie–Weiss temperatures (S + 1)/S times as large as these classical ones.", "The remaining notes are on the crystal's structure and ground state.", "The gap in r²SCAN+U may be too narrow, but a U on Mo or W can also open a gap in a crystal that is really a metal.", "r²SCAN+U can choose the wrong magnetic order, or give one to a crystal that really has none.", "A U can give moments to a compound with one d electron that really has none, as it does the metal SrVO₃, and VO₂, whose ions really pair."], "caution": "Some of these results are doubtful; see the notes after them.", "structure": {"cell": {"a": 9.67, "b": 4.002, "c": 5.769, "beta": 110.9}, "sites": [["Li", "2a", 0, 0, 0], ["Li", "4i", 0.2892, 0, 0.1659], ["Li", "4i", 0.3148, 0, 0.6341], ["Mo", "2c", 0, 0, 0.5], ["O", "2d", 0, 0.5, 0.5], ["O", "4i", 0.1455, 0, 0.3217], ["O", "4i", 0.1575, 0, 0.8127]], "relaxed_in": "r²SCAN+U (U = 2.7 eV on Mo)", "starting_structure": "a calculated one from the Alexandria database"}, "values": {"neel_temperature_K": null, "mean_field_temperature_K": 336, "curie_weiss_temperature_K": -290, "model_keeps_the_order": true, "magnon_bandwidth_meV": 271, "fastest_magnon_speed_km_per_s": 160, "slowest_magnon_speed_km_per_s": 0.77, "mean_spins_with_what_they_induce_μB": {"Mo": 0.71}, "chief_couplings": [{"pair": "Mo–Mo", "distance_Å": 4.0, "neighbours": 2, "spins": "opposed", "J_meV": -39.0}, {"pair": "Mo–Mo", "distance_Å": 5.23, "neighbours": 4, "spins": "half opposed", "J_meV": -0.39}, {"pair": "Mo–Mo", "distance_Å": 7.02, "neighbours": 4, "spins": "opposed", "J_meV": -0.38}, {"pair": "Mo–Mo", "distance_Å": 8.0, "neighbours": 2, "spins": "parallel", "J_meV": 4.2}]}, "ground_state": {"method": "r²SCAN+U", "program": "dft", "energy_above_hull_meV_per_atom": 7, "magnetic_order": "antiferromagnetic"}, "notes_on_the_results": {"notes": ["In this calculation it is an insulator, with a gap of 0.17 eV. That is judged on a k-mesh, between whose points so narrow a gap may close.", "All of one atom's couplings add up to: Mo +86.9 meV. In such a sum each counts as positive where it favours this order. The model fades them out between 7 and 14 Å, and each sum is of the faded ones, though the chief couplings are given whole. In the model, parallel spins lie 81 meV per spin above this order, with the structure held.", "In the model this order is stable against every small turn, so no spiral, canting or other order lies lower.", "In a classical Monte Carlo (UppASD) it orders at 36 K, against 336 K in mean field. Its couplings of over a twentieth of the strongest join the spins only into chains. The Monte Carlo's figure then rests on what little holds the order together, and on the shape of the sample that was simulated, so it isn't given as a value. Whether and where the real crystal orders would also depend on quantum fluctuations and on the anisotropy, which is left out.", "The magnons are from linear spin-wave theory without anisotropy. The highest magnons lie above this calculation's gap of about 0.17 eV, though the theory assumes that they lie far below the electrons' own excitations. So their bandwidth may be far too high.", "The remaining notes are on the crystal's structure and ground state.", "Against the structure on which the magnetic orders were first compared, the lowest one's relaxation strains the crystal by up to 2.1% and shifts atoms by up to 0.06 Å."]}, "run_times": {"this_property": ["r²SCAN single point (22 atoms, 80 k-points, spin-polarised, light settings): 16 s on 16 vCPUs (Intel Xeon).", "r²SCAN single point with exchange couplings (22 atoms, 140 k-points, spin-polarised): 4.3 min on 16 vCPUs (AMD EPYC).", "UppASD, classical Heisenberg Monte Carlo temperature scan with the model's ground state and spin waves (2 spins and 106 couplings per cell, supercells of some thousands of spins): 14 s on 16 vCPUs (Intel Xeon).", "Together these used 77 vCPU-minutes."]}}